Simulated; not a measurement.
{"formula": "Ca3IrAl3Ge2", "space_group": "P-62m", "property": "optical response and colour of a metal", "method": {"name": "r²SCAN", "program": "dft", "known_error": "In our tests on 21 metals, its reflectance near 633 nm missed the measured one by 4 percentage points in the median, but by 19 to 28 in copper, TiN and AuAl₂, and in an earlier test by 38 in VN."}, "notes": ["The spectrum is that of independent particles, without local fields or spin–orbit coupling. The free electrons' damping isn't calculated, but taken as 0.1 eV. The transitions between bands are smeared by 0.1 eV, and their lifetimes, which would smooth peaks and dips, are left out.", "A reflectance is a flat surface's at normal incidence, and the colour is that of its mirror reflection in daylight. They and ε are means over polarisations. The film is free-standing and has that mean ε, and the sunlight is AM1.5G. The sphere is far smaller than the wavelength, and a value for a range is a mean over photon energy. The dip is the lowest clear local minimum from 390 to 750 nm, and its place is only rough.", "The lowest plasmon is taken as the first energy at which ε₁ rises through zero with an ε₂ under 2, or under 5 if that zero is sharp. The strongest peak of energy loss can lie far higher. Over 8 eV ε₁ often grazes zero, so the plasmon can be many eV wide, and another zero could have counted. Its energy hasn't been tested against measurement."], "values": {"unscreened_plasma_energy_of_free_electrons_eV": 3.66, "least_unscreened_plasma_energy_over_polarisations_eV": 2.95, "polarisation_of_plasmon_and_onset": "across c", "lowest_plasmon_eV": 14.27, "interband_onset_eV": null, "reflectance_percent": {"450 nm": 47, "550 nm": 49, "633 nm": 46, "650 nm": 46}, "permittivity_at_633_nm": {"ε1": 6.0, "ε2": 16}, "dip_in_reflectance": {"wavelength_nm": 420, "reflectance_percent": 39}, "interband_ε2": {"0.5 eV": 8.6, "0.75 eV": 13, "1 eV": 15, "1.25 eV": 16, "1.5 eV": 16, "2 eV": 16, "3 eV": 12, "5 eV": 7.2}, "colour_CIELAB": {"L*": 75, "a*": -4, "b*": 2, "C*": 4}, "sunlight_absorbed_by_an_opaque_piece_percent": 52, "daylight_through_a_10_nm_film_percent": 26, "width_of_hyperbolic_range_eV": 0.0, "absorption_of_a_small_sphere_in_water_um2_per_um3": {"400 to 700 nm": 16, "700 to 1350 nm": 5.7}, "mean_interband_ε2_from_800_to_2500_nm": 14}, "structure": {"cell": {"a": 6.939, "c": 4.34}, "sites": [["Ca", "3f", 0.4225, 0, 0], ["Ir", "1a", 0, 0, 0], ["Al", "3g", 0.7729, 0, 0.5], ["Ge", "2d", "1/3", "2/3", 0.5]], "relaxed_in": "r²SCAN", "starting_structure": "a calculated one from the Alexandria database"}, "ground_state": {"method": "r²SCAN", "program": "dft", "energy_above_hull_meV_per_atom": 75, "magnetic_order": "none"}, "notes_on_the_results": {"notes": ["The free electrons' plasma energy is 3.66 eV (4.0 across c and 3.0 along c). The plasmon is given for light polarised across c, where the crystal conducts best. That polarisation's ε₁ first rises through zero at 0.81 eV, but with an ε₂ of 14 that is too damped to count as a plasmon. The lowest zero that is sharp, or has little loss, is the plasmon at 14.27 eV.", "Up to 8 eV, the mean ε₂ of the transitions between bands has local peaks of 20 at 1.7 eV and 14 at 4.3 eV. For light polarised across c, the ε₂ of the transitions between bands is already over 1 at 0.3 eV, the lowest energy that is looked at, so no onset is given. A clear window, in which it stays under 1 just above the plasmon, is looked for only where the plasmon lies under 5 eV.", "At 633 nm, depending on the polarisation, it reflects 44% across c and 48% along c, a contrast of 4 points.", "Between 0.5 and 5 eV, a small sphere of it in water absorbs with its most prominent peak at 2.84 eV, where its cross-section for each volume is 25 μm² per μm³ and ε is 1.1 + 6.7i for the polarisation that absorbs most. By 5 eV that cross-section has risen further, to 75. The sphere's plasmon needs ε₁ near −3.5 and a small ε₂.", "From 3.18 eV to 3.95 eV, ε₁ is negative for one polarisation and positive for another, and that is the widest of several such stretches. But to count as hyperbolic it has to be larger in size than ε₂ in both, and no such range is 0.05 eV wide. Within that stretch it comes nearest at 3.80 eV, where ε is −1.2 + 11i across c and 5.0 + 7.6i along c."]}, "run_times": {"this_property": ["r²SCAN single point with independent-particle optics (9 atoms, 490 k-points, 116 bands, k·p interpolation between the k-points): 89 s on 4 vCPUs (AMD EPYC)."]}}